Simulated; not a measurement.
{"formula": "Bi2CdS4", "space_group": "C2/m", "property": "relaxed structure and ground state", "method": {"name": "PBE0", "program": "dft", "in_general": "The crystal is relaxed with density functional theory in a plane-wave PAW code, using PBE0, a hybrid functional with a quarter of exact exchange, with spin. DFT starts from a learned potential's guess (PET-MAD or PET-OMat) where that lies near the starting structure, and from the starting structure too where the guess goes far. A few collinear magnetic orders are tried wherever a moment survives, and the relaxation keeps the starting symmetry unless such an order lowers it. All this is at 0 K, for perfectly ordered crystals, without zero-point energy, spin–orbit coupling, a Hubbard U or long-range dispersion forces. Here r²SCAN relaxes each crystal first and searches its magnetic orders. PBE0 then relaxes it again on a coarser k-mesh, and its energy is corrected to the usual mesh by the change that r²SCAN shows between the two. In HSE06, where we tested it, that leaves an error of about 2 meV per atom in an insulator, and up to 20 in a metal. Where both functionals give a crystal no moments and a gap of over 0.15 eV, and r²SCAN shows that the coarser mesh displaces its structure, that is corrected in the same way.", "caveats": ["Here k is in the reciprocal axes of the conventional cell. PBE0 is meant for wide gaps. In our tests, those that it put under 5 eV were 0.5 eV too wide on average, though ZnO's and AgCl's were a little too narrow.", "Spin–orbit coupling, which is left out, may narrow this gap. In our tests on 266 insulators with bismuth, pooled over methods from PBE and r²SCAN to hybrids and G₀W₀, it took 0.45 eV off the gap in the median, and up to 1.7."]}, "values": {"volume_Å3_per_atom": 25.55, "density_g_per_cm3": 6.11, "formation_energy_eV_per_atom": -0.469, "band_gap_eV": 2.82, "least_direct_gap_eV": 2.99, "magnetic_order": "none"}, "structure": {"cell": {"a": 13.193, "b": 3.983, "c": 15.059, "beta": 115.31}, "sites": [["Bi", "4i", 0.2226, 0, 0.3708], ["Bi", "4i", 0.3501, 0, 0.1341], ["Cd", "2a", 0, 0, 0], ["Cd", "2c", 0, 0, 0.5], ["S", "4i", 0.0008, 0, 0.1717], ["S", "4i", 0.1716, 0, 0.6764], ["S", "4i", 0.3362, 0, 0.9585], ["S", "4i", 0.3854, 0, 0.5474]], "relaxed_in": "PBE0", "starting_structure": "a calculated one from the Open Quantum Materials Database", "before_relaxation": {"space_group": "C2/m", "cell": {"a": 13.383, "b": 4.022, "c": 14.665, "beta": 116.51}, "sites": [["Bi", "4i", 0.2178, 0, 0.3686], ["Bi", "4i", 0.3482, 0, 0.1395], ["Cd", "2a", 0, 0, 0], ["Cd", "2c", 0, 0, 0.5], ["S", "4i", 0.0026, 0, 0.1753], ["S", "4i", 0.1722, 0, 0.6798], ["S", "4i", 0.332, 0, 0.9537], ["S", "4i", 0.389, 0, 0.5576]]}}, "notes_on_the_results": {"notes": ["Relaxed Bi₂CdS₄: space group C2/m, 14 atoms in the primitive cell, 25.55 Å³ per atom, 6.11 g/cm³", "Neighbours: Bi1 has 6 S at 2.61 to 3.17 Å. Bi2 has 5 S (1 at 2.57, 2 at 2.70 and 2 at 3.00 Å) [2 more S at 3.59 Å]. Cd1 and Cd2 have 6 S at 2.58 to 2.81 Å [CdS₆ octahedron, angles 84 to 96°]. S1 has 1 Cd at 2.58 Å and 3 Bi (2 at 2.70 and 1 at 3.17 Å). S2 has 1 Cd at 2.65 Å and 2 Bi at 2.70 Å. S3 and S4 have 3 Bi (1 at 2.57 to 2.61 and 2 at 3.00 Å) and 2 Cd at 2.77 to 2.81 Å. The shortest Bi–Cd distance is 3.88 Å, Bi–Bi 3.98 Å and Cd–Cd 3.98 Å.", "The strongest bonds, judged by their lengths, form layers, and the shortest contact between those is Bi–S at 3.17 Å.", "Formation energy: −0.469 eV per atom, from rhombohedral Bi (space group R-3m), hcp Cd (space group P6_3/mmc) and orthorhombic S₈ (space group Fddd).", "Magnetism: no moments.", "r²SCAN had relaxed the crystal to 25.15 Å³ per atom.", "Band gap (PBE0): 2.82 eV, indirect, from a point near k = (0.01, 0.15, −0.48) to a point near k = (0.67, 0, 0). The least direct gap is 2.99 eV, at a point near k = (0.59, 0, 0.01). Spin–orbit coupling, which is left out, may narrow this gap. In our tests on 266 insulators with bismuth, pooled over methods from PBE and r²SCAN to hybrids and G₀W₀, it took 0.45 eV off the gap in the median, and up to 1.7. On this structure r²SCAN's gap is 1.83 eV, and its least direct gap is 1.98 eV. Here k is in the reciprocal axes of the conventional cell. PBE0 is meant for wide gaps. In our tests, those that it put under 5 eV were 0.5 eV too wide on average, though ZnO's and AgCl's were a little too narrow."]}, "run_times": {"this_calculation": ["The learned potential PET-MAD, first guess at the structure, which DFT may not use (14 atoms): 14 s on 4 vCPUs (AMD EPYC).", "r²SCAN single point, 2 runs (14 atoms): 5 s (25 k-points) and 20 s (36 k-points, spin-polarised) on 4 vCPUs.", "r²SCAN single point (14 atoms, 120 k-points): 5 s on 16 vCPUs (AMD EPYC).", "r²SCAN relaxation, 2 runs (14 atoms): 10 s (144 k-points, 2 steps) and 14 s (36 k-points, 7 steps) on 16 vCPUs.", "PBE0 relaxation (14 atoms, 25 k-points, 8 steps): 1.9 min on 16 vCPUs (Intel Xeon).", "r²SCAN single point with band energies, 2 runs (14 atoms, 36 k-points): 5 s (bands at 54 k-points) and 20 s (bands at 100 k-points) on 16 vCPUs (AMD EPYC).", "r²SCAN single point with band energies (14 atoms, 36 k-points, bands at 25 k-points): 19 s on 4 vCPUs (AMD EPYC).", "PBE0 single point with band energies (14 atoms, 36 k-points, bands at 8 k-points): 55 s on 16 vCPUs (Intel Xeon).", "Together these used 63 vCPU-minutes."]}}